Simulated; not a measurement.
{"formula": "Rb2AgCuCl4", "space_group": "Fddd", "property": "electric field gradients and quadrupole couplings", "method": {"name": "r²SCAN+rVV10", "program": "dft", "known_error": "In our tests on 74 crystals, 83 quadrupole couplings of various elements lay typically 10% from the measured ones, and within 25% four times in five, though small ones can be far off."}, "notes": ["The gradients are for atoms at rest. Vzz is the tensor's principal value of largest size. A coupling is the size of eQVzz/h, for the isotope's tabulated quadrupole moment Q (Stone, IAEA, INDC(NDS)-0833, 2021).", "The remaining notes are on the crystal's structure and ground state.", "r²SCAN binds monovalent Cu in halides too weakly against divalent Cu and the metal, by 0.3 to 0.5 eV for each Cu atom in our tests against measurement. So it makes the real CuCl, CuBr and CuI unstable, and halides with less Cu too stable.", "r²SCAN+rVV10 puts Cu's and Ag's filled d levels too high, so such a compound's gap is typically 1 to 2 eV too narrow, and can close."], "caution": "Some of these results are doubtful; see the notes after them.", "values": {"sites": {"Rb": {"Vzz_1e21_V_per_m2": -4.99, "asymmetry": 0.07, "isotope": "87Rb", "quadrupole_coupling_size_MHz": 16.1, "highest_NQR_line_MHz": 8.06}, "Ag": {"Vzz_1e21_V_per_m2": 2.96, "asymmetry": 0.33}, "Cu": {"Vzz_1e21_V_per_m2": 1.85, "asymmetry": 0.34, "Vzz_axis": "along a", "isotope": "63Cu", "quadrupole_coupling_size_MHz": 9.86, "highest_NQR_line_MHz": 5.02}, "Cl": {"Vzz_1e21_V_per_m2": 6.99, "asymmetry": 0.89, "isotope": "35Cl", "quadrupole_coupling_size_MHz": 13.8, "highest_NQR_line_MHz": 7.75}}}, "structure": {"origin_choice": 2, "cell": {"a": 5.373, "b": 13.796, "c": 23.952}, "sites": [["Rb", "16g", 0.125, 0.125, 0.3006], ["Ag", "8a", 0.125, 0.125, 0.125], ["Cu", "8b", 0.125, 0.125, 0.625], ["Cl", "32h", 0.1001, 0.2628, 0.8178]], "relaxed_in": "r²SCAN+rVV10", "starting_structure": "a calculated one from the Alexandria database"}, "ground_state": {"method": "r²SCAN+rVV10", "program": "dft", "energy_above_hull_meV_per_atom": 66, "magnetic_order": "none"}, "notes_on_the_results": {"notes": ["By Löwdin's projections, Cu's d orbitals hold 9.90 electrons, and dxy + dx²−y² − (dxz + dyz)/2 − dz² is +0.01, with z along the axis of Vzz. These counts move charge from anions to cations, so they compare only between sites with like neighbours, and to about 0.03 electron. A positive imbalance makes Vzz more positive, but uneven p orbitals, which aren't counted, often outweigh it.", "Where the asymmetry is near 1, Vzz's sign and axis say little."]}, "run_times": {"this_property": ["r²SCAN+rVV10 single point with electric field gradients (16 atoms, 160 k-points): 17 s on 16 vCPUs (Intel Xeon).", "r²SCAN+rVV10 single point (16 atoms, 160 k-points): 11 s on 16 vCPUs (AMD EPYC).", "Together these used 7.5 vCPU-minutes."]}}